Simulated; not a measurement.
{"formula": "Li3In2(PO4)3", "space_group": "R-3", "property": "large polarons", "method": {"name": "r²SCAN, by Fröhlich's model and Feynman's solution of it, from the band masses, the Born charges and the vibrations at Γ", "program": "dft", "known_error": "In our tests on six simple semiconductors and halides, the electrons' coupling lay within 20% of the value that follows from measurements in five (listed by Devreese, arXiv:cond-mat/0004497) and was half of it in CuCl (whose measured phonon we took from memory), and holes, edges of d or f bands and compounds of Pb, Bi or Po weren't tested."}, "notes": ["Spin–orbit coupling is left out. Where an edge is made of the levels of In, other than s levels, it can change that carrier's mass severalfold, and the other values change with the mass.", "Masses are in electron masses, at the polar phonons' energy from each band edge, and α is the Fröhlich coupling. The model leaves out short-range forces, which can trap a carrier whatever its α.", "Here k is in the reciprocal vectors of the cell that is given.", "The remaining notes are on the crystal's structure and ground state.", "The gap in r²SCAN is typically 20 to 30% too narrow, by our tests."], "values": {"electron_frohlich_coupling": 2.67, "electron_polaron_binding_meV": 180, "electron_polaron_mass_m_e": 0.98, "hole_frohlich_coupling": null, "hole_polaron_binding_meV": null, "hole_polaron_mass_m_e": null, "mean_longitudinal_polar_phonon_meV": 65}, "structure": {"cell": {"a": 8.535, "c": 23.322}, "sites": [["Li", "18f", 0.0193, 0.3781, 0.2137], ["In", "6c", 0, 0, 0.1544], ["In", "6c", 0, 0, 0.3539], ["P", "18f", 0.0007, 0.7033, 0.2489], ["O", "18f", 0.0051, 0.7988, 0.3033], ["O", "18f", 0.0652, 0.8388, 0.5878], ["O", "18f", 0.0783, 0.5684, 0.8654], ["O", "18f", 0.0931, 0.5645, 0.563]], "relaxed_in": "r²SCAN", "starting_structure": "a calculated one from the Materials Project"}, "ground_state": {"method": "r²SCAN", "program": "dft", "energy_above_hull_meV_per_atom": 8, "magnetic_order": "none"}, "notes_on_the_results": {"notes": ["ε∞ is 2.64 and ε₀ is 6.79, and 1/ε∞ − 1/ε₀, as a mean over directions, is 0.231. The longitudinal polar modes that screen most lie between 25 and 148 meV. One mean stands for them only roughly.", "Electrons, at Γ: the conductivity mass is 0.57, and α uses ⟨√m⟩² = 0.57. Summed over the polar modes, α is 2.67, and with a mean phonon of 65 meV the length √(ħ/2mω) is 10.1 Å. The polaron is bound by 180 meV, and its mass is 0.98.", "Holes, at a point near k = (0.43, −0.39, 1.34): the conductivity mass is 8.3, and α uses ⟨√m⟩² = 12. Summed over the polar modes, α is 12.37, and with a mean phonon of 65 meV the length √(ħ/2mω) is 2.2 Å. The polaron is bound by 1240 meV, and its mass is 7200. With the band's anisotropy, the coupling is taken to add to the polaron's mass as α = 15.25 would in a round band. By direction and band, the masses run from about 3.7 to 36 or more, so one mass stands for them only roughly. The polaron's binding and mass are unsure, since so strongly coupled a carrier may well trap itself and hop, which a large polaron's model doesn't describe. None of these numbers for the holes counts as a value, since in r²SCAN another valley at Γ, or a flat stretch of the band, lies within 0.05 eV of their edge, and the model leaves that out."]}, "run_times": {"this_property": ["r²SCAN DFPT Γ-point phonons, permittivity and Born charges with their ground state (40 atoms, 25 k-points, further k-points of its own for the field's response): 90 s on 16 vCPUs (Intel Xeon).", "r²SCAN single point with band energies, 2 runs (40 atoms, 25 k-points): 50 s (bands at 77 k-points) and 54 s (bands at 393 k-points) on 16 vCPUs (Intel Xeon).", "r²SCAN single point with band energies, 3 runs (40 atoms, 25 k-points): from 20 s (bands at 1 k-point) to 23 s (bands at 3 k-points) on 4 vCPUs (Intel Xeon), summing to 63 s.", "Together these used 56 vCPU-minutes."]}}